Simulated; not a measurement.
{"material": "amorphous SiO₂/largely crystalline HfO₂ with an oxide layer of 75% Nb and 25% Dy", "family": "dipole layers between amorphous silica and largely crystalline hafnia", "design": {"dopant": "Dy", "codopant": "Nb", "share": 75}, "added_cations_1e14_per_cm2": {"Dy": 1.81, "Nb": 5.44}, "method": "Learned potentials made this structure. NEP89 quenched the two films, and PET-MAD relaxed them, and then, with every mass set to 25 u, melted the middle of the stack at 5000 K, held it at 3200 K for 4.5 ps, cooled it to 1400 K in 9 ps and then to 100 K, and relaxed it. r²SCAN in our DFT code at 500 eV (PAW, Γ point, dipole correction) then relaxed it for up to 12 steps, towards 0.12 eV/Å. Atoms tagged 0 stayed where the potentials put them, and those tagged 2 moved as one body. The undoped stacks' and crystalline oxides' values were calculated beforehand in our DFT code, with the same PAW files. A threshold shift is the vacuum step of a blank, which is the same stack with a layer of HfO₂, less this stack's. The learned potential is poor for open 4f shells, so it melted Y in place of Dy, and only the DFT relaxation tells the two apart. There Dy is trivalent, with its 4f electrons held in the core, so their levels are left out of the gap.", "check_against_measurements": "This method missed its check: for six elements, differences between mean shifts were 0.32 V off, where 0.25 was allowed and predicting no change gives 0.44. That supports a large change's direction, and not its size. The other quantities are unchecked. Measured with Dy alone, in other stacks: about −0.25 V from a 1 nm cap, of which an unknown share reached the interface (Van Elshocht et al., Journal of Vacuum Science and Technology B 27, 209, 2009). No measured shift was compared for Nb.", "limits": "There is no silicon channel, gate metal or fixed charge, and the layer was put at the interface by hand. The potentials have no explicit long-range electrostatics. PET-MAD's energies favour large dipoles more than r²SCAN's do, so it probably exaggerates differences between layers. The slab's free faces can set its gap. The melt's height is fixed by an assumed volume for each oxide, which the added thickness mostly repeats.", "note": "This is one small glass. Its step scatters from glass to glass by 0.6 to 1.2 V, depending on the layer, so only the mean of many is a prediction. A state's shares are as our DFT code divides it among the atoms, and another division would give other shares.", "caution": "Some of these results are doubtful; see the notes after them.", "zero_of_the_shifts": "The blank only adds HfO₂ to HfO₂, which should shift nothing, yet its vacuum step lies 0.26 ± 0.05 V from that of the stack with no layer, for an unknown cause. So the zero of these shifts is unsure by about that much, and those from the blank were mostly more negative than the measured ones. This layer's mean shift is negative from the blank and positive from the stack with no layer, so the calculation doesn't show which way it moves a threshold.", "threshold_shift_of_all_cells_V": {"mean": -0.151, "standard_error": 0.07, "cells": 128, "mean_from_the_stack_with_no_layer": 0.113}, "r2SCAN": {"vacuum_step_hafnia_less_silica_eV": 0.081, "slab_gap_eV": 1.904, "highest_filled_state_shares": {"O": 0.95, "Si": 0.0, "Hf": 0.05, "Nb": 0.0, "Dy": 0.0}, "lowest_empty_state_shares": {"O": 0.31, "Si": 0.02, "Hf": 0.01, "Nb": 0.67, "Dy": 0.0}, "threshold_shift_V": -1.987, "largest_force_left_eV_per_angstrom": 0.115, "dopants": {"Dy": {"effective_coordination_number": 5.52, "oxygen_bond_angstrom": 2.271, "share_of_its_oxygens_on_Si": 0.5, "share_of_its_oxygens_on_Hf": 0.42}, "Nb": {"effective_coordination_number": 4.63, "oxygen_bond_angstrom": 1.919, "share_of_its_oxygens_on_Si": 0.33, "share_of_its_oxygens_on_Hf": 0.48}}, "Si_O_Si_bridges": 39, "oxygens_on_one_Si": 18, "O_O_bonds": 0}, "structure_from_the_learned_potentials": {"cell_angstrom": [10.5, 10.5, 30.0], "elements": "O O O O O Si O Si O O O O Si O Si O Si O Si O O O O Si O Si Si Si O Si O O O Si O Si Si O Si Si O O Si O O Si O Si O O O O O O O Si Si O O O O Si O O O O O O Si O O Si O Hf O O O O Hf Hf O O Hf O O Hf O O Hf O Hf O O O O O Hf O Hf O O O O O O O Hf O O O Hf Hf Hf O O Hf O Hf Hf O O O Hf Hf Hf O O O O O O Hf Hf Hf O O Hf O O O O O O Hf Nb O O Nb Nb O Nb Dy O O Dy O O O Nb O O O Nb O O O O O O O", "tags": "00010111010101100110000000010110111000000010110111001100010111111011110112222121121122112121222212112222122121122112121222111122211211121111121211111111111111111111111111", "positions_angstrom": [[1.98, 3.914, 8.113], [7.871, 2.614, 8.23], [5.545, 5.747, 6.734], [4.579, 7.714, 10.209], [4.013, 0.08, 6.154], [10.331, 0.794, 11.325], [3.146, 4.711, 10.49], [1.952, 5.634, 11.014], [9.98, 6.447, 5.353], [5.552, 0.6, 12.249], [4.756, 4.007, 8.502], [5.896, 8.638, 13.327], [0.583, 4.335, 8.842], [6.547, 9.247, 10.622], [3.272, 8.18, 11.073], [0.914, 9.46, 9.092], [7.845, 2.907, 6.615], [3.247, 1.825, 13.026], [2.009, 0.023, 9.663], [8.814, 4.104, 6.094], [8.344, 1.584, 5.78], [6.611, 7.559, 8.412], [1.002, 4.284, 5.699], [5.262, 9.753, 6.77], [1.362, 9.98, 6.578], [8.335, 0.04, 6.302], [10.143, 5.045, 6.193], [6.431, 9.748, 12.162], [5.351, 8.254, 6.147], [2.499, 4.79, 16.008], [7.831, 2.034, 18.217], [2.798, 0.661, 8.406], [8.203, 2.674, 13.215], [2.404, 9.794, 15.745], [2.797, 0.782, 16.278], [9.176, 7.733, 5.991], [5.084, 4.227, 6.932], [10.095, 8.07, 7.288], [2.203, 3.553, 6.524], [0.196, 9.522, 7.643], [6.27, 3.27, 6.364], [4.989, 9.603, 8.357], [4.596, 1.925, 12.215], [9.394, 0.018, 7.557], [10.229, 9.664, 11.536], [4.47, 3.932, 10.061], [2.123, 1.965, 6.219], [5.827, 4.706, 12.439], [0.031, 6.728, 15.578], [5.557, 3.122, 12.941], [6.756, 10.362, 6.642], [8.835, 9.25, 5.373], [5.654, 4.713, 10.844], [2.102, 7.179, 10.589], [10.26, 2.956, 9.015], [2.582, 0.539, 6.807], [6.294, 7.138, 6.864], [2.975, 9.724, 10.676], [7.734, 7.048, 6.183], [7.36, 5.075, 12.719], [8.513, 3.751, 10.778], [8.544, 4.022, 12.393], [4.942, 5.697, 13.291], [0.1, 1.17, 12.909], [1.19, 1.14, 10.504], [10.331, 5.324, 7.795], [4.427, 2.416, 10.667], [0.645, 5.061, 10.268], [8.81, 2.638, 9.599], [0.398, 1.621, 16.302], [3.7, 4.014, 6.116], [5.708, 8.539, 9.392], [2.912, 2.036, 18.488], [1.741, 7.37, 23.12], [5.238, 0.687, 24.647], [10.49, 1.0, 22.821], [5.237, 3.494, 24.585], [2.154, 10.08, 19.593], [8.741, 2.12, 23.115], [7.059, 2.772, 20.01], [5.345, 2.392, 21.035], [1.738, 0.687, 24.642], [2.063, 6.257, 19.262], [5.423, 1.44, 15.234], [5.242, 8.747, 24.594], [5.241, 7.371, 23.124], [1.762, 2.38, 20.933], [3.246, 4.849, 19.965], [3.491, 10.035, 24.219], [9.135, 4.163, 16.629], [10.492, 10.037, 24.217], [5.133, 7.642, 20.995], [3.49, 1.001, 22.827], [8.741, 5.934, 24.645], [5.236, 5.933, 24.647], [6.994, 8.779, 22.642], [3.632, 3.009, 20.225], [10.49, 6.253, 22.825], [10.09, 8.145, 17.07], [6.567, 8.564, 18.591], [1.739, 5.933, 24.64], [3.49, 6.254, 22.825], [1.737, 3.494, 24.58], [6.99, 6.255, 22.832], [2.088, 7.451, 20.929], [3.484, 3.523, 22.63], [10.488, 4.783, 24.21], [5.459, 7.012, 16.054], [10.49, 8.774, 22.639], [0.296, 5.104, 19.934], [0.012, 3.224, 20.532], [3.486, 4.784, 24.211], [5.239, 2.119, 23.118], [8.801, 2.31, 20.977], [7.926, 7.01, 14.633], [6.992, 10.037, 24.223], [7.266, 0.254, 19.914], [1.739, 2.119, 23.111], [7.375, 10.491, 17.968], [1.743, 8.745, 24.589], [8.739, 3.495, 24.584], [10.485, 3.525, 22.626], [4.248, 7.238, 14.25], [1.448, 0.754, 18.124], [9.083, 6.251, 19.508], [2.146, 5.36, 17.444], [6.988, 3.528, 22.632], [6.99, 1.004, 22.834], [8.742, 8.746, 24.597], [1.853, 5.495, 12.606], [8.519, 6.897, 17.68], [6.988, 4.784, 24.216], [6.655, 8.928, 20.616], [5.001, 8.553, 17.352], [8.36, 7.541, 20.782], [8.745, 0.688, 24.644], [4.468, 2.018, 17.079], [0.315, 7.326, 18.688], [3.48, 3.505, 15.979], [5.318, 2.982, 18.606], [3.409, 8.085, 12.668], [3.499, 8.777, 22.637], [3.678, 8.836, 15.631], [8.741, 7.373, 23.125], [0.038, 9.451, 13.389], [7.97, 4.567, 19.631], [9.013, 1.278, 10.494], [7.516, 8.758, 14.545], [6.888, 2.371, 14.669], [7.881, 9.928, 12.925], [0.609, 5.809, 14.054], [7.374, 5.737, 16.27], [9.414, 9.268, 14.916], [4.828, 10.076, 20.576], [1.666, 2.019, 14.403], [0.023, 2.133, 18.742], [9.246, 9.842, 17.733], [8.169, 1.5, 15.794], [3.424, 8.91, 20.498], [1.65, 10.05, 14.32], [0.426, 7.69, 13.224], [2.739, 6.114, 15.022], [9.362, 2.449, 17.055], [3.603, 7.885, 18.706], [9.814, 4.793, 13.108], [1.341, 9.362, 16.892], [6.843, 9.359, 16.125], [6.54, 3.874, 15.569], [1.204, 4.196, 15.081], [5.197, 0.126, 17.593]]}, "structure_after_r2SCAN": {"cell_angstrom": [10.5, 10.5, 30.0], "elements": "O O O O O Si O Si O O O O Si O Si O Si O Si O O O O Si O Si Si Si O Si O O O Si O Si Si O Si Si O O Si O O Si O Si O O O O O O O Si Si O O O O Si O O O O O O Si O O Si O Hf O O O O Hf Hf O O Hf O O Hf O O Hf O Hf O O O O O Hf O Hf O O O O O O O Hf O O O Hf Hf Hf O O Hf O Hf Hf O O O Hf Hf Hf O O O O O O Hf Hf Hf O O Hf O O O O O O Hf Nb O O Nb Nb O Nb Dy O O Dy O O O Nb O O O Nb O O O O O O O", "tags": "00010111010101100110000000010110111000000010110111001100010111111011110112222121121122112121222212112222122121122112121222111122211211121111121211111111111111111111111111", "positions_angstrom": [[1.98, 3.914, 8.113], [7.871, 2.614, 8.23], [5.545, 5.747, 6.734], [4.694, 7.773, 10.292], [4.013, 0.08, 6.154], [10.317, 0.75, 11.25], [3.096, 4.559, 10.528], [1.975, 5.615, 10.972], [9.98, 6.447, 5.353], [5.727, 0.601, 12.204], [4.756, 4.007, 8.502], [5.955, 8.593, 13.127], [0.583, 4.335, 8.842], [6.697, 9.314, 10.504], [3.314, 8.172, 11.064], [0.914, 9.46, 9.092], [7.845, 2.907, 6.615], [3.232, 1.604, 12.873], [2.019, 0.011, 9.661], [8.814, 4.104, 6.094], [8.344, 1.584, 5.78], [6.611, 7.559, 8.412], [1.002, 4.284, 5.699], [5.262, 9.753, 6.77], [1.362, 9.98, 6.578], [8.335, 0.04, 6.302], [10.143, 5.045, 6.193], [6.572, 9.723, 12.066], [5.351, 8.254, 6.147], [2.283, 4.588, 15.879], [7.752, 1.896, 18.068], [2.798, 0.661, 8.406], [8.119, 2.584, 13.204], [2.195, 9.67, 15.62], [2.633, 0.657, 16.119], [9.176, 7.733, 5.991], [5.084, 4.227, 6.932], [10.095, 8.07, 7.288], [2.203, 3.553, 6.524], [0.196, 9.522, 7.643], [6.27, 3.27, 6.364], [4.989, 9.603, 8.357], [4.608, 1.81, 12.136], [9.394, 0.018, 7.557], [10.197, 9.623, 11.391], [4.453, 3.86, 10.05], [2.123, 1.965, 6.219], [5.756, 4.637, 12.424], [-0.014, 6.645, 15.456], [5.456, 3.06, 12.894], [6.756, 10.362, 6.642], [8.835, 9.25, 5.373], [5.606, 4.682, 10.83], [2.237, 7.121, 10.468], [10.26, 2.956, 9.015], [2.582, 0.539, 6.807], [6.294, 7.138, 6.864], [2.993, 9.707, 10.651], [7.734, 7.048, 6.183], [7.285, 4.974, 12.738], [8.426, 3.696, 10.749], [8.454, 3.918, 12.37], [4.857, 5.614, 13.268], [0.019, 1.1, 12.834], [1.193, 1.136, 10.477], [10.331, 5.324, 7.795], [4.477, 2.319, 10.585], [0.639, 5.087, 10.248], [8.803, 2.621, 9.581], [0.219, 1.48, 16.085], [3.7, 4.014, 6.116], [5.76, 8.57, 9.383], [2.807, 1.945, 18.321], [1.501, 7.198, 22.905], [4.998, 0.515, 24.433], [10.25, 0.828, 22.607], [4.997, 3.322, 24.371], [1.994, 9.98, 19.419], [8.501, 1.948, 22.9], [6.875, 2.498, 19.87], [5.097, 2.207, 20.814], [1.498, 0.515, 24.428], [1.93, 6.095, 19.112], [5.255, 1.244, 15.024], [5.002, 8.575, 24.379], [5.002, 7.199, 22.91], [1.488, 2.303, 20.71], [3.223, 4.768, 19.773], [3.251, 9.864, 24.005], [8.927, 4.005, 16.329], [10.252, 9.866, 24.003], [4.932, 7.505, 20.762], [3.25, 0.829, 22.613], [8.501, 5.763, 24.43], [4.996, 5.761, 24.433], [6.754, 8.607, 22.428], [3.373, 2.913, 20.127], [10.25, 6.081, 22.611], [9.911, 8.024, 16.945], [6.404, 8.446, 18.41], [1.499, 5.762, 24.426], [3.25, 6.082, 22.61], [1.497, 3.322, 24.366], [6.75, 6.083, 22.618], [1.891, 7.325, 20.734], [3.244, 3.352, 22.416], [10.248, 4.611, 23.995], [5.274, 6.885, 15.951], [10.25, 8.602, 22.425], [0.258, 5.018, 19.838], [-0.31, 3.143, 20.324], [3.246, 4.612, 23.997], [4.999, 1.948, 22.904], [8.603, 2.027, 20.804], [7.779, 6.793, 14.63], [6.752, 9.865, 24.009], [6.986, 0.191, 19.703], [1.499, 1.947, 22.897], [7.226, 10.403, 17.75], [1.504, 8.573, 24.374], [8.499, 3.324, 24.369], [10.245, 3.353, 22.412], [4.046, 7.081, 14.242], [1.313, 0.672, 17.987], [9.029, 6.122, 19.388], [1.913, 5.083, 17.33], [6.748, 3.356, 22.418], [6.75, 0.833, 22.619], [8.502, 8.574, 24.382], [1.842, 5.572, 12.565], [8.387, 6.694, 17.561], [6.748, 4.613, 24.002], [6.444, 8.811, 20.423], [4.821, 8.459, 17.224], [8.16, 7.379, 20.599], [8.505, 0.516, 24.43], [4.361, 1.929, 16.936], [0.189, 7.197, 18.526], [3.257, 3.302, 15.762], [5.293, 2.881, 18.377], [3.361, 8.053, 12.656], [3.259, 8.606, 22.423], [3.476, 8.713, 15.52], [8.502, 7.201, 22.91], [-0.224, 9.385, 13.27], [8.175, 4.269, 19.548], [9.003, 1.241, 10.424], [7.414, 8.547, 14.471], [6.722, 2.213, 14.6], [8.03, 9.77, 12.862], [0.484, 5.747, 13.928], [7.136, 5.54, 16.243], [9.263, 9.068, 14.918], [4.635, 9.94, 20.443], [1.654, 1.888, 14.304], [-0.116, 2.072, 18.52], [9.066, 9.691, 17.648], [7.946, 1.249, 15.722], [3.237, 8.768, 20.325], [1.43, 9.902, 14.204], [0.161, 7.625, 13.074], [2.588, 5.957, 14.986], [9.224, 2.321, 16.86], [3.414, 7.762, 18.515], [9.764, 4.702, 12.945], [1.154, 9.262, 16.787], [6.656, 9.204, 15.978], [6.263, 3.626, 15.614], [1.031, 4.061, 14.889], [5.035, 0.03, 17.42]]}, "notes_on_the_results": {"known_limit": "Where our DFT code holds a lanthanide's 4f shell in the core, it uses pslibrary's PAW files with an added f projector. That projector was set by agreement with VASP, so a repeat in VASP isn't wholly independent. "}, "run_times": ["melt and quench of 2 cells with the learned potential PET-MAD, 64 runs (170 atoms): 2,602 to 6,623 s each on 4 vCPUs (AMD EPYC, Intel Xeon).", "r²SCAN relaxation in our DFT code, 128 runs (170 atoms): 112 to 731 s each on 16 vCPUs (AMD EPYC, Intel Xeon).", "HSE06 single point in our DFT code, 4 runs (170 atoms): 587 to 910 s each on 16 vCPUs (AMD EPYC, Intel Xeon)."]}